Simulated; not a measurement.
{"step": "CH3CHNHCH3* → CH3CNHCH3* + H*", "face": "δ-Ni₂Si(100)", "about": "Part of a network of reactions for the thermal atomic layer deposition of Ni2Si on itself. The slab was cut from the crystal at rev-vdW-DF2's lattice (a = 5.016, b = 3.715, c = 7.040 Å), and is 6.9 Å thick, with its lowest 44% of atoms held and Ni outermost. In rev-vdW-DF2 it had the lowest surface energy, by only 1 to 3%, of 57 endings of 9 low-index faces that aren't polar, each in its smallest cell, at chemical potentials midway between those of the film's equilibria with its two neighbouring solids. In rev-vdW-DF2's tests of this slab with Cl, CO and an adatom, a finer k-mesh than the energies' moved an energy of adsorption by up to 0.007 eV (0.5%), a wider cell (where the site was the same) by 0.009 eV (0.7%), and more held layers by 0.07 eV (5.0%), where the percentages are of those energies' mean size. The film is taken to be this form of the crystal, though it may grow in another, or be amorphous.", "method": "Plane-wave PAW DFT in our DFT code. rev-vdW-DF2 made the structures and vibrations, from starts that learned potentials proposed, and r²SCAN+rVV10, optB88-vdW and RPBE are single points on those structures. optB88-vdW is close kin to rev-vdW-DF2, so their agreement shows little, and RPBE has no dispersion, so it binds large fragments too weakly. A star marks what is adsorbed. Each fragment is alone in its cell on a clean face, where a film that grows is crowded and rough. Energies are electronic, with no zero-point energy unless they say so. The slab is Ni48Si24, with its lowest 32 atoms held, in a cell of 1.05 nm² by 25 Å, with a dipole correction. Its k-mesh is 2×2 shifted for structures and 3×3 for energies, which are extrapolated from a Gaussian smearing of 0.2 eV. Each energy had a search for lower electronic states. rev-vdW-DF2's also tested for a magnet, and the other methods have spin only where it found one. Wavenumbers are with the slab held still, so by the reduced mass the stretch of a bond to one of its atoms is too low, by up to about half where that atom is much the lighter. Reactants and products are each at their lowest found, and apart, from runs that aren't among those timed here. Atoms count as bonded within 1.22 times the sum of their covalent radii plus 0.1 Å, and hollows of different stacking aren't told apart.", "search": "The learned potential PET-MAD began 18 scans and 40 guesses with the bonds half made, and refined the lowest, which it also tried at 24 other places. Another learned potential climbed from 32 copies of the lowest tops. DFT tried 3 of the lowest paths, and a lower one may exist. Moves between sites and conformers are taken to be faster than the step. One calculator jumped between all these structures, which is the likely cause of any warning on its trajectory's energy.", "known_errors": ["Against 15 barriers of small molecules on Ru, Rh, Ir and NiAl, derived from measurements (three are those of functionals that match molecular beams, one of them RPBE), the mean absolute error was 0.41 eV (46% of the mean size) in rev-vdW-DF2, 0.50 (55%) in r²SCAN+rVV10, 0.35 (39%) in optB88-vdW and 0.16 (18%) in RPBE. On average rev-vdW-DF2 put the 7 from the gas 0.56 eV (77%) too low, the 5 splittings on the surface 0.29 eV (31%) too low and the 3 recombinations 0.28 eV (22%) too high. In rev-vdW-DF2, 29 differences between them of over 0.2 eV (0.87 on average) were 58% off, and 86% had the right sign. So rev-vdW-DF2 missed our pass mark (0.2 eV and 25%, with differences under 50% off and 85% right in sign). RPBE met it. Trends between faces are barely tested. No measured case had a halogen, a precursor or a large ligand, or was on Mo or a silicide.", "A random 162 steps were searched again on PET-MAD alone, about three times as hard and from another seed. In rev-vdW-DF2 its top was over 0.1 eV lower (about 14% of a typical barrier) in 24, and that much higher in 11. Only 10 of the lower ones were converged saddles that lead to the products, and those were at most 0.5 eV lower.", "As a test of the program alone, VASP made r²SCAN+rVV10 single points on the same structures for 1099 steps of smaller fragments without spin. Its barriers differed from our DFT code's by a mean 0.004 eV (0.6% of their mean size), and by at most 0.03."], "outcome": "The top is a saddle that was converged on DFT's forces, with a negative curvature along its mode. DFT relaxations from its two sides gave the structures before and after it. Those could stop at 0.05 eV/Å, so either may be a shelf and no true minimum.", "top_above_the_reactants_eV": {"rev-vdW-DF2": 0.8, "r²SCAN+rVV10": 0.81, "optB88-vdW": 0.9, "RPBE": 0.73, "range": "0.17 eV, 21% of their mean size (0.10 eV without RPBE)"}, "reaction_energy_eV": {"rev-vdW-DF2": 0.31, "r²SCAN+rVV10": 0.33, "optB88-vdW": 0.37, "RPBE": 0.17, "range": "0.20 eV, 68% of their mean size (0.06 eV without RPBE)", "signs": "agree"}, "rates": {"about": "By transition-state theory, at kT/h over the highest in free energy of the top and the two sides, with no tunnelling, diffusion or count of equivalent paths. Where two fragments meet, a constant is per site, and is to be multiplied by both coverages. The adsorbate's atoms vibrate harmonically on a rigid slab, with imaginary modes and those under 50 cm⁻¹ raised to that, which understates the entropy of what is loosely bound.", "°C": [200, 300, 400], "forward": {"rev-vdW-DF2_zero_point_change_to_the_top_eV": -0.21, "rev-vdW-DF2_prefactor_over_the_top_at_300_°C_per_s": "3.3e+13", "log10_rate_constant_per_s": {"rev-vdW-DF2": [7.1, 8.3, 9.2], "r²SCAN+rVV10": [7.0, 8.2, 9.1], "optB88-vdW": [6.0, 7.4, 8.4], "RPBE": [7.9, 8.9, 9.7], "range": [1.9, 1.5, 1.3], "range_without_RPBE": [1.1, 0.9, 0.8]}}, "backward": {"rev-vdW-DF2_zero_point_change_to_the_top_eV": -0.02, "rev-vdW-DF2_prefactor_over_the_top_at_300_°C_per_s": "3.8e+12", "log10_rate_constant_per_s": {"rev-vdW-DF2": [7.5, 8.5, 9.1], "r²SCAN+rVV10": [7.7, 8.6, 9.2], "optB88-vdW": [7.1, 8.1, 8.8], "RPBE": [6.8, 7.8, 8.6], "range": [0.9, 0.8, 0.6], "range_without_RPBE": [0.6, 0.5, 0.4]}}}, "in_rev-vdW-DF2": {"apart": {"CH3CHNHCH3*": "C to 1 Si; N to 1 Ni", "CH3CNHCH3*": "C to 1 Ni", "H*": "H to 2 Ni"}, "along_the_path": {"before": {"eV_against_the_top_on_the_structures_mesh": -0.52, "parting_C5–H6_Å": 1.1, "bonded": "C to 1 Ni; H to 1 Ni"}, "top": {"eV_against_the_top_on_the_structures_mesh": 0.0, "parting_C5–H6_Å": 1.58, "bonded": "C to 1 Ni; H to 1 Ni"}, "after": {"eV_against_the_top_on_the_structures_mesh": -0.44, "parting_C5–H6_Å": 2.48, "bonded": "C to 1 Ni; H to 2 Ni"}}, "at_the_top": {"bonds_to_the_slab_Å": {"C5–Ni(s)": [1.86], "H6–Ni(s)": [1.54]}, "own_bonds_Å": {"C1–C5": 1.5, "C5–N7": 1.34, "N7–C9": 1.45}, "bader_charge_e": 0.11, "bader_charges_e": {"C1": 0.01, "C5": 0.4, "N7": -1.12, "C9": 0.34}, "work_function_eV": {"clean": 4.95, "with_it": 3.49}, "d_band_centre_of_the_bonded_atoms_when_clean_eV": -1.34, "largest_move_of_a_slab_atom_Å": 0.26, "wavenumbers_cm-1": "811i 50 62 80 169 179 236 256 283 413 462 544 562 626 923 983 1051 1067 1096 1165 1314 1346 1369 1402 1403 1417 1429 1495 1714 2611 2893 2967 2969 2977 3041 3407", "structure_Å": "C1 0.00 0.00 2.55; H2 0.95 -0.32 2.10; H3 -0.74 -0.78 2.30; H4 0.11 0.05 3.65; C5 -0.45 1.31 1.96; H6 0.71 2.15 1.28; N7 -1.09 2.10 2.82; H8 -1.25 1.73 3.76; C9 -1.58 3.43 2.56; H10 -2.43 3.40 1.82; H11 -0.78 4.06 2.14; H12 -1.96 3.87 3.49; Ni(s) -0.18 1.62 0.15"}}, "run_times": ["a search for a fragment's poses with the learned potential PET-MAD (84 atoms): 469 s on 16 vCPUs (AMD EPYC).", "a search for a step's saddles with the learned potential PET-MAD (84 atoms): 1,052 s on 16 vCPUs (Intel Xeon).", "rev-vdW-DF2 search for a saddle and its ends in our DFT code, with the learned potential PET-MAD choosing the steps (84 atoms): 595 s on 16 vCPUs (AMD EPYC).", "rev-vdW-DF2 relaxation of a slab in our DFT code (72 atoms): 23 s on 16 vCPUs (AMD EPYC).", "rev-vdW-DF2 single point on a slab in our DFT code, with a search for lower electronic states, 3 runs (72 to 84 atoms): 17 to 432 s each on 16 vCPUs (AMD EPYC, Intel Xeon).", "r²SCAN+rVV10 single point on a slab in our DFT code, with a search for lower electronic states, 2 runs (72 to 84 atoms): 100 to 150 s each on 16 vCPUs (AMD EPYC).", "optB88-vdW single point on a slab in our DFT code, with a search for lower electronic states, 2 runs (72 to 84 atoms): 37 to 75 s each on 16 vCPUs (AMD EPYC, Intel Xeon).", "RPBE single point on a slab in our DFT code, with a search for lower electronic states, 2 runs (72 to 84 atoms): 30 to 62 s each on 16 vCPUs (AMD EPYC, Intel Xeon).", "searches for saddles and their ends with a learned potential, and not DFT (84 atoms): 27 s on one shared H100.", "rev-vdW-DF2 force constants of an adsorbate by finite differences in our DFT code, 2 runs (84 atoms): 502 to 809 s each on 16 vCPUs (AMD EPYC, Intel Xeon)."]}